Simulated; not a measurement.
{"formula": "CsSrFeF6", "space_group": "Imma", "property": "relaxed structure and formation energy", "method": {"name": "r²SCAN+U (U = 2.5 eV on Fe)", "program": "dft", "known_error": "On oxides and halides with a U in our tests, it missed measured formation enthalpies by 0.03 eV per atom and volumes by 1% on average. Its competing phases and elements may have used any of our builds. Put on one zero, their energies agreed within 0.13 meV per atom in nine of ten, but about one magnetic run in fifty ended in another state."}, "notes": ["A learned potential took the relaxation's first steps, and DFT finished it. No distortion of lower symmetry was looked for, except any that an order of spins or orbitals brings, so the crystal may be unstable against one.", "The hull is built from a list of measured and predicted phases of these elements, in the same method. Most of those were relaxed by a learned potential and then loosely by DFT, which in a few left the potential's cell as it was.", "The energies of the metals with a U, and of O₂, F₂ and Cl₂, each have a shift that is fitted to measured formation enthalpies.", "In our tests on fluorides of Cr and Co, the method favoured the metal's higher valence by about 0.2 eV per metal atom, which bears on the energy above the hull.", "A label such as F1 counts that element's sites, in the structure's order.", "The formation energy is relative to bcc Cs, fcc Sr (ferromagnetic in r²SCAN, unlike the real metal; the moments lower that metal by about 8 meV per Sr atom), Fe's fitted energy and F₂'s fitted energy.", "Our list of phases has no other structure of this formula, so none was compared.", "In our tests on five chlorides and bromides, the gap in r²SCAN with a U was up to 1.5 eV too narrow. We have tested no fluoride, whose gap may be several eV too narrow.", "r²SCAN+U can choose the wrong magnetic order, or give one to a crystal that really has none."], "structure": {"cell": {"a": 7.631, "b": 8.113, "c": 10.364}, "sites": [["Cs", "4e", 0, 0.25, 0.5992], ["Sr", "4a", 0, 0, 0], ["Fe", "4c", 0.25, 0.25, 0.25], ["F", "4e", 0, 0.25, 0.1993], ["F", "4e", 0, 0.25, 0.8857], ["F", "16j", 0.2256, 0.0828, 0.3796]], "relaxed_in": "r²SCAN+U (U = 2.5 eV on Fe)", "before_relaxation": {"source": "a calculated one from the Alexandria database", "space_group": "Imma", "cell": {"a": 7.77, "b": 8.2, "c": 10.534}, "sites": [["Cs", "4e", 0, 0.25, 0.6009], ["Sr", "4a", 0, 0, 0], ["Fe", "4c", 0.25, 0.25, 0.25], ["F", "4e", 0, 0.25, 0.203], ["F", "4e", 0, 0.25, 0.8864], ["F", "16j", 0.2287, 0.0829, 0.3793]]}}, "values": {"formation_energy_eV_per_atom": -3.287, "energy_above_hull_meV_per_atom": 29, "band_gap_eV": 3.53, "gap_is_direct": true, "least_direct_gap_eV": 3.53, "density_g_per_cm3": 4.04, "volume_Å3_per_atom": 17.82, "magnetic_order": "antiferromagnetic", "kind_of_order_is_decided_in_this_method": true, "net_moment_μB_per_formula_unit": 0.0, "dimensions_of_bonding": 3, "is_polar": false, "nearest_neighbours_Å": {"Fe–F": 1.92, "Sr–F": 2.35, "Cs–F": 2.97}, "neighbours": {"Cs": "9 F (1 at 2.97, 4 at 3.16 and 4 at 3.21 Å) [2 more F at 3.82 Å]", "Sr": "8 F (2 at 2.35, 4 at 2.53 and 2 at 2.89 Å) [distorted SrF₈ hexagonal bipyramid]", "Fe": "6 F (4 at 1.92 and 2 at 1.98 Å) [FeF₆ octahedron, angles 85 to 95°]", "F1": "2 Fe at 1.98 Å (149° apart) and 2 Sr at 2.89 Å", "F2": "2 Sr at 2.35 Å (119° apart) and 1 Cs at 2.97 Å", "F3": "1 Fe at 1.92 Å, 1 Sr at 2.53 Å and 2 Cs at 3.16 and 3.21 Å"}, "shortest_distances_of_other_pairs_Å": {"Sr–Fe": 3.8, "Fe–Fe": 3.82}, "lowest_mixture_of_other_formulas": [{"formula": "CsFeF4", "space_group": "P4/nmm", "share_of_atoms": 0.667, "formation_energy_eV_per_atom": -2.847, "structure_is_from": "the Materials Project"}, {"formula": "SrF2", "space_group": "Fm-3m", "share_of_atoms": 0.333, "formation_energy_eV_per_atom": -4.254, "structure_is_from": "the Materials Project"}], "energy_above_that_mixture_meV_per_atom": 29}, "notes_on_the_results": {"notes": ["Through its 8 F, Sr shares edges with 2 Sr and 4 Fe. Through its 6 F, Fe shares edges with 4 Sr, and corners with 2 Fe (Fe–F–Fe 149°). That count leaves out Cs.", "Occupations of the d shells' natural orbitals, out of 1 for each spin, with U = 2.5 eV on Fe: Fe, majority 0.99 × 5 and minority 0.23, 0.18, 0.09, 0.07 × 2.", "The band gap is direct, at the zone-boundary point k = (0.5, 0, 0.5). Here k is in the reciprocal axes of the conventional cell."]}, "run_times": {"relaxation_and_ground_state": ["The learned potential PET-OMat, first guess at the structure, which DFT may not use (18 atoms): 9 s on 4 vCPUs (AMD EPYC).", "r²SCAN+U single point, 6 runs (18 atoms): from 11 s (3×3×3 k-mesh, light settings) to 30 s (3×3×3 k-mesh, spin-polarised) on 4 vCPUs (Intel Xeon), summing to 2.0 min.", "r²SCAN+U single point, 7 runs (spin-polarised): from 9 s (36 atoms, 16 k-points, light settings) to 41 s (18 atoms, 5×5×5 k-mesh) on 16 vCPUs, summing to 2.7 min.", "r²SCAN+U relaxation, 2 runs (18 atoms, 3×3×3 k-mesh, spin-polarised): 8 s (6 steps) and 12 s (5 steps) on 16 vCPUs.", "r²SCAN+U single point with band energies, 3 runs (18 atoms, 5×5×5 k-mesh, spin-polarised): from 34 s (bands at 34 k-points) to 47 s (bands at 60 k-points) on 16 vCPUs (Intel Xeon), summing to 2.0 min.", "Together these used 89 vCPU-minutes."]}}